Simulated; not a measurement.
{"formula": "La2PdPt2", "space_group": "Immm", "property": "optical response and colour of a metal", "method": {"name": "r²SCAN", "program": "dft", "known_error": "In our tests on 21 metals, its reflectance near 633 nm missed the measured one by 4 percentage points in the median, but by 19 to 28 in copper, TiN and AuAl₂, and in an earlier test by 38 in VN."}, "notes": ["The spectrum is that of independent particles, without local fields or spin–orbit coupling. The free electrons' damping isn't calculated, but taken as 0.1 eV. The transitions between bands are smeared by 0.1 eV, and their lifetimes, which would smooth peaks and dips, are left out.", "A reflectance is a flat surface's at normal incidence, and the colour is that of its mirror reflection in daylight. They and ε are means over polarisations. The film is free-standing and has that mean ε, and the sunlight is AM1.5G. The sphere is far smaller than the wavelength, and a value for a range is a mean over photon energy.", "r²SCAN misplaces the f levels of La, so the transitions from or to them are unreliable.", "The lowest plasmon is taken as the first energy at which ε₁ rises through zero with an ε₂ under 2, or under 5 if that zero is sharp. The strongest peak of energy loss can lie far higher. Over 8 eV ε₁ often grazes zero, so the plasmon can be many eV wide, and another zero could have counted. Its energy hasn't been tested against measurement."], "structure": {"cell": {"a": 4.169, "b": 6.813, "c": 8.132}, "sites": [["La", "4i", 0, 0, 0.2747], ["Pd", "2b", 0, 0.5, 0.5], ["Pt", "4g", 0, 0.2972, 0]], "relaxed_in": "r²SCAN", "starting_structure": "a calculated one from the Alexandria database"}, "values": {"unscreened_plasma_energy_of_free_electrons_eV": 4.26, "least_unscreened_plasma_energy_over_polarisations_eV": 3.63, "polarisation_of_plasmon_and_onset": "along b", "lowest_plasmon_eV": 10.9, "interband_onset_eV": null, "reflectance_percent": {"450 nm": 43, "550 nm": 45, "633 nm": 44, "650 nm": 45}, "permittivity_at_633_nm": {"ε1": 2.5, "ε2": 14}, "interband_ε2": {"0.5 eV": 39, "0.75 eV": 23, "1 eV": 20, "1.25 eV": 21, "1.5 eV": 18, "2 eV": 14, "3 eV": 13, "5 eV": 10}, "colour_CIELAB": {"L*": 73, "a*": -1, "b*": 1, "C*": 1}, "sunlight_absorbed_by_an_opaque_piece_percent": 48, "daylight_through_a_10_nm_film_percent": 32, "width_of_hyperbolic_range_eV": 0.0, "absorption_of_a_small_sphere_in_water_um2_per_um3": {"400 to 700 nm": 15, "700 to 1350 nm": 7.4}, "mean_interband_ε2_from_800_to_2500_nm": 23}, "ground_state": {"method": "r²SCAN", "program": "dft", "energy_above_hull_meV_per_atom": 35, "magnetic_order": "none"}, "notes_on_the_results": {"notes": ["The free electrons' plasma energy is 4.26 eV (4.5 along a, 4.6 along b and 3.6 along c). The plasmon is given for light polarised along b, where the crystal conducts best. That polarisation's ε₁ first rises through zero at 0.90 eV, but with an ε₂ of 24 that is too damped to count as a plasmon. The lowest zero that is sharp, or has little loss, is the plasmon at 10.90 eV.", "For light polarised along b, the ε₂ of the transitions between bands is already over 1 at 0.3 eV, the lowest energy that is looked at, so no onset is given. A clear window, in which it stays under 1 just above the plasmon, is looked for only where the plasmon lies under 5 eV.", "At 633 nm, by axis, ε is 1.8 + 11i along a, 0.36 + 19i along b and 5.3 + 12i along c. Depending on the polarisation, it reflects 41% along a, 53% along b and 40% along c, a contrast of 13 points.", "The absorption of a small sphere of it in water has no strong, clear peak between 0.5 and 5 eV, but rises to 54 μm² per μm³ by 5 eV. The sphere's plasmon needs ε₁ near −3.5 and a small ε₂.", "From 3.28 eV to 4.67 eV, ε₁ is negative for one polarisation and positive for another, and that is the widest of several such stretches. But to count as hyperbolic it has to be larger in size than ε₂ in both, and no such range is 0.05 eV wide. Within that stretch it comes nearest at 4.16 eV, where ε is 0.21 + 9.2i along a, −2.0 + 8.9i along b and 7.4 + 17i along c."]}, "run_times": {"this_property": ["r²SCAN single point with independent-particle optics (5 atoms, 576 k-points, 288-point k-mesh for the optics, 111 bands, k·p interpolation between the k-points): 89 s on 4 vCPUs (AMD EPYC)."]}}